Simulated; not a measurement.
{"film": "amorphous In–Ga oxide (In:Ga = 1:2)", "defect": "an oxygen vacancy", "method": "Plane-wave PAW DFT in VASP 6.6.1, with the potentials In_d, Ga_d_GW, Zn, O and H, at 450 eV, in a periodic amorphous cell of about 72 metal atoms, made self-consistent at the one k-point (¼, ¼, ¼). Each run begins with a rough one in PBEsol, which in a charged cell gives a BRMIX warning, as it starts from neutral atoms. Every run is a single point at a structure that r²SCAN relaxed in our DFT code, in a cell that a learned potential had quenched. A defect's structure is a minimum from a search about one site. It needn't be the lowest there, nor its charge the stable one. The cell has one defect for about 100 O, and a uniform background cancels any charge. Its O are matched to the perfect film's by the least movement, which also names any vacant site, and a distance from the defect is from the nearest of that site and its H. r²SCAN and LAK are meta-GGAs, and HSE06 is a screened hybrid. A quadrupole coupling, as NMR sees it, is C_Q = eQV_zz/h, where V_zz is the largest principal value in size of the electric field gradient at the nucleus, with the atoms at rest and no spin. η is that tensor's asymmetry, from 0 to 1, and near 1 the sign of C_Q means little. Q is 2.85783 for ²H, −25.58 for ¹⁷O, 772 for ¹¹⁵In, 107 for ⁷¹Ga and 122 for ⁶⁷Zn, in mb (Pyykkö, Mol. Phys. 116, 1328, 2018), the last good to 8%. The cores are frozen, so their polarisation is left out. The atoms described are any H, any hydroxyl's O, the nearest metal to any H on metal and, where electrons are trapped, the nearby metal or pair of metals whose spheres gain most s electrons in r²SCAN. Beside an H, those must also match the metals that hold the electrons in our DFT code. If that leaves no O or no metal, the most changed one is added, which is that within 4 Å whose 1s level the defect moves most, up or down. In, Ga and Zn count as bonded to O within 2.65, 2.35 and 2.5 Å, and to H within 2.45, 2.2 and 2.25, and H to O within 1.3.", "film's_making": "The film is modelled by 8 cubic, periodic and stoichiometric cells of 180 atoms, with no surface and no hydrogen of their own. A learned potential cooled each from a melt, at 10 K/ps from 1,900 to 700 K, at no pressure. r²SCAN relaxed the cells to zero pressure, though a cube keeps a shear stress of about 1 GPa, and aged them: it put a vacancy (neutral, and +2) or a proton at each O, or a hydride beside each metal atom, relaxed, undid that and relaxed again, and kept any form that was over 0.04 eV lower with no O–O or metal–metal bond. A wider search can still find lower ones. A sputtered or ALD film isn't made so, and its structure may differ.", "known_errors": "Against PySCF's r²SCAN with all electrons in 11 small molecules, the gradients at In, Ga and Zn were on average 10 to 12% too small with the usual potentials, and 2 to 4% with semicore ones, which free the next s and p shells. With either they were about 4% too small at O, and 3% too large at H. In four cells of amorphous InGaZnO₄, semicore potentials raised In's by 10%, Ga's by 9% and Zn's by 4%. No value here is corrected for that. In five defects' cells with the usual potentials, a cutoff of 600 eV or four k-points moved an element's in r²SCAN by under 1% on average. No larger cell was tried, and no second code has repeated a film.", "lab_check": "Against seven measured couplings of Zn, Ga and O in crystalline oxides and hydroxides, r²SCAN's median miss was 20%, which misses our bar of 15%, LAK's 20% and HSE06's 18%. r²SCAN's were 20 to 26% too small at three Ga, 43% at the one Zn, and up to 17% too large at three O. With semicore potentials, which we tried afterwards, its median miss was 18%. We found none at In or H, or in a film.", "series": "Quadrupole couplings: oxygen vacancies in amorphous In–Ga oxide (In:Ga = 1:2)", "cell": {"name": "cell 2, site 131", "atoms_with_no_defect": "In24 Ga48 O108", "side_Å": 13.1, "film's_density_g/cm³": 5.82}, "charge": "+2", "metals_about_the_vacant_site_in_the_perfect_film": "In2Ga2", "atoms_within_4_Å_of_the_defect_or_described_below,_by_their_numbers_in_this_cell,_xyz_in_Å": "the vacant site: 0.00 0.00 0.00; In 3: 1.73 -0.46 -1.07; O 169: 1.88 0.12 1.04; Ga 37: 0.85 1.36 1.79; Ga 40: -1.40 0.86 -1.83; In 14: -1.00 -2.24 0.26; O 80: 0.11 -0.03 -2.49; O 146: -2.40 0.82 -0.27; O 176: -1.88 -1.38 -1.39; O 155: 0.98 -2.54 -0.54; O 76: -0.22 2.38 -1.56; O 128: -0.27 -1.94 2.11; O 101: -0.61 0.75 2.78; O 93: 0.64 3.02 1.13; O 78: 2.50 1.45 -1.69; Ga 38: -1.36 -0.91 3.18; Ga 64: -0.41 3.60 -0.20; O 106: -2.97 -1.88 1.00; Ga 71: -3.54 -0.83 -0.45; O 77: 3.45 -1.45 -0.14; Ga 59: -3.21 2.28 0.46", "about_this_form": ["A wider search in r²SCAN has since found a lower form at this site and charge."], "nuclei": [{"nucleus": "¹⁷O of atom 80", "is": "the most changed O within 4 Å", "neighbours_(and_how_many_O_each_metal_has)": "Ga at 1.80 Å (4 O), Ga at 1.87 Å (5 O), In at 2.19 Å (6 O)", "from_the_defect_Å": 2.49, "in_the_perfect_film": "Ga at 1.80 Å (5 O), Ga at 1.89 Å (6 O), In at 2.14 Å (6 O)", "moved_from_there_Å": 0.26, "in_the_perfect_film_in_r²SCAN": {"C_Q_MHz": 5.11, "η": 0.74}, "C_Q_MHz": {"r²SCAN": 6.73, "LAK": 6.4, "HSE06": 6.92}, "η": {"r²SCAN": 0.64, "LAK": 0.67, "HSE06": 0.63}}, {"nucleus": "¹¹⁵In of atom 3", "is": "the most changed metal within 4 Å", "neighbours": "O at 2.11, 2.16, 2.19, 2.19, 2.20 and 2.27 Å; nearest metal Ga at 3.12 Å", "from_the_defect_Å": 2.08, "in_the_perfect_film": "O at 2.09, 2.12, 2.14, 2.15, 2.18 and 2.28 Å; nearest metal Ga at 3.09 Å", "moved_from_there_Å": 0.21, "in_the_perfect_film_in_r²SCAN": {"C_Q_MHz": 184, "η": 0.76}, "C_Q_MHz": {"r²SCAN": 127, "LAK": 124, "HSE06": 132}, "η": {"r²SCAN": 0.85, "LAK": 0.85, "HSE06": 0.87}}], "other_atoms_within_4_Å": {"columns": "the atom (and its neighbours), its distance from the defect in Å, C_Q in MHz in the perfect film in r²SCAN, the same here in r²SCAN, LAK and HSE06, and η here in r²SCAN", "rows": ["O 169 (InGa2) 2.15 4.93 6.21 5.85 6.41 0.26", "Ga 37 (4 O) 2.40 8.3 32.4 32.6 33.6 0.68", "Ga 40 (5 O, was 6 O) 2.46 -24.8 23.4 23.5 24.1 0.39", "In 14 (5 O, was 6 O) 2.46 -181 242 242 255 0.94", "O 146 (Ga3) 2.55 5.19 4.16 3.78 4.39 0.46", "O 176 (In2Ga2) 2.72 -2.36 2.68 2.51 2.80 0.47", "O 155 (In2Ga2) 2.78 2.34 3.96 3.72 4.15 0.39", "O 76 (Ga3) 2.85 6.40 6.04 5.65 6.28 0.47", "O 128 (In2Ga) 2.88 4.89 5.30 4.89 5.53 0.37", "O 101 (InGa2) 2.94 5.23 5.40 5.04 5.63 0.67", "O 93 (Ga3, was Ga2) 3.29 5.14 5.30 5.01 5.46 0.53", "O 78 (In3Ga) 3.35 -2.26 1.79 -1.67 1.90 0.96", "Ga 38 (4 O) 3.58 15.1 15.3 15.5 15.9 0.76", "Ga 64 (4 O) 3.63 -11.4 -9.3 -9.4 -9.7 0.87", "O 106 (In2Ga) 3.66 4.14 3.64 3.36 3.89 0.71", "Ga 71 (5 O) 3.66 -7.8 13.0 13.3 13.6 0.55", "O 77 (InGa3, was InGa2) 3.75 3.23 2.72 2.70 2.71 0.55", "Ga 59 (4 O) 3.97 16.4 18.9 18.9 19.4 0.55"]}, "run_times": ["r²SCAN ground state, with core levels and field gradients, in VASP, 2 runs (179 to 180 atoms): 780 to 871 s each on 16 vCPUs (AMD EPYC).", "LAK ground state, with core levels and field gradients, in VASP (179 atoms): 791 s on 16 vCPUs (AMD EPYC).", "HSE06 ground state, with core levels and field gradients, in VASP (179 atoms): 2,823 s on 16 vCPUs (AMD EPYC)."]}